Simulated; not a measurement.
{"formula": "Ga2Se3", "space_group": "I4_1md", "property": "band gap", "method": {"name": "HSE06, without phonons or spin–orbit coupling, but for the values that name the coupling", "program": "dft", "known_error": "In our tests on 150 semiconductors to which it gave 1 to 4 eV, HSE06 missed the measured gap by 0.3 eV on average, and was up to about 1 eV too narrow in ionic ones."}, "notes": ["In our tests on 16 gaps under 4 eV, HSE06 with the coupling was 0.2 eV narrower than measured on average, and it can be 1 eV narrower in an ionic crystal."], "caution": "The crystal's structure or ground state is in some doubt; see the notes after the results.", "structure": {"cell": {"a": 7.072, "c": 10.954}, "sites": [["Ga", "8b", 0, 0.2329, 0], ["Se", "4a", 0, 0, 0.6213], ["Se", "8b", 0, 0.2454, 0.2199]], "relaxed_in": "r²SCAN+rVV10", "starting_structure": "a calculated one from the Open Quantum Materials Database"}, "values": {"band_gap_eV": 2.81, "gap_type": "direct", "valence_top_at": "Γ", "conduction_bottom_at": "Γ", "least_direct_gap_eV": 2.81, "band_gap_with_spin_orbit_eV": 2.71}, "measured": ["Measured on Ga2Se3 (phase not stated): band gap 1.98 eV.", "Measured on Ga2Se3 (β, Cc): band gap 2.04 eV (77 K, indirect, electroabsorption).", "Measured on Ga2Se3 (α, sphalerite, F-43m): smallest direct gap 2.1 eV."], "ground_state": {"method": "r²SCAN+rVV10", "program": "dft", "energy_above_hull_meV_per_atom": 27, "band_gap_eV": 2.28, "magnetic_order": "none"}, "notes_on_the_results": {"notes": ["The gap with spin–orbit coupling is HSE06's, less the 0.10 eV that the coupling takes from the gap in r²SCAN on this structure.", "The remaining notes are on the crystal's structure and ground state.", "The crystal lies 27 meV per atom above another structure of this formula, a measured one (COD 2020137) in space group Cc."]}, "run_times": {"this_property": ["HSE06 single point with band energies (10 atoms, 75 k-points, bands at 3 k-points): 2.1 min on 16 vCPUs (AMD EPYC).", "r²SCAN single point, 2 runs (10 atoms): 7 s (75 k-points) and 10 s (144 k-points) on 4 vCPUs (AMD EPYC).", "r²SCAN single point with band energies, 2 runs (10 atoms, 75 k-points): 19 s (bands at 42 k-points) and 31 s (bands at 18 k-points) on 4 vCPUs.", "r²SCAN+SOC single point with band energies (10 atoms, 75 k-points, with a search for the band edges): 98 s on 16 vCPUs (AMD EPYC).", "Together these used 65 vCPU-minutes.", "Of these, the runs added for a study of the band edges with spin–orbit coupling used 31 vCPU-minutes."]}}